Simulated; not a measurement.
{"formula": "MgMnAlS4", "space_group": "Imma", "property": "magnetic moments under pressure", "method": {"name": "r²SCAN, from cells of slightly less and more volume with the shape and atoms relaxed, at 0 K", "program": "dft", "known_error": "In our tests of r²SCAN on three strongly magnetic metals, the net moment's fall with pressure was within 12% of the measured one in two of them, but three times too small in YFe₂, and in 29 crystals whose d ln m/d ln V was 1 or more, another meta-GGA found no magnetic order in half, and typically differed by a factor of two in the rest."}, "notes": ["The remaining notes are on the crystal's structure and ground state.", "Without a U, r²SCAN can turn an insulating sulfide or selenide with moments into a metal, as r²SCAN did GaV₄S₈ in our tests, though most such metals had no gap in HSE06 either.", "r²SCAN can give a metal moments that are too large, or that the real one lacks, and can choose the wrong order."], "caution": "Some of these results are doubtful; see the notes after them.", "structure": {"cell": {"a": 7.294, "b": 7.341, "c": 10.008}, "sites": [["Mg", "4e", 0, 0.25, 0.6261], ["Mn", "4a", 0, 0, 0], ["Al", "4c", 0.25, 0.25, 0.25], ["S", "8h", 0, 0.0277, 0.241], ["S", "8i", 0.2292, 0.25, 0.0119]], "relaxed_in": "r²SCAN", "starting_structure": "a calculated one from the Materials Project"}, "values": {"log_moment_slope_with_log_volume": 0.39, "hydrostatic_bulk_modulus_GPa": 80.5}, "ground_state": {"method": "r²SCAN", "program": "dft", "energy_above_hull_meV_per_atom": 42, "magnetic_order": "ferromagnetic"}, "notes_on_the_results": {"notes": ["With 2% less and more volume (steps of 0.02 in ln V), and the shape and atoms relaxed, in the same magnetic order, the pressure changes by +1.68 and −1.54 GPa, which is a bulk modulus of 80.5 GPa. Each 1% of volume changes a by 0.34%, b by 0.33% and c by 0.33%.", "The integral of the spin density's size, which is 0.64 μB per atom, changes by −0.76% when squeezed and by +0.79% when stretched, so d ln m/d ln V is 0.39. The net moment doesn't change.", "In this method a strain lowers the structure's energy, so it is mechanically unstable, and these results are for it with its symmetry kept."]}, "run_times": {"this_property": ["r²SCAN relaxation in a fixed cell, 6 runs (14 atoms, 7×7×7 k-mesh, spin-polarised): from 19 s (3 steps) to 47 s (4 steps) on 16 vCPUs (AMD EPYC), summing to 2.7 min."]}}